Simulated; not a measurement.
{"formula": "SrTa2V2O11", "space_group": "Cm", "property": "Seebeck coefficient against doping and temperature", "of": {"carriers": "holes"}, "method": {"name": "Boltzmann equation at a constant relaxation time, on HSE06's bands with spin–orbit coupling, as our own script fitted them to its levels and r²SCAN's", "program": "The DFT code and BoltzTraP2 26.3.1", "known_error": "In our only tests with gaps over 1 eV in r²SCAN, on three oxides and TiCoSb, whose gaps reach 2.2 eV, it fell short of all 14 measured coefficients, typically by a third. Our checks add no k-points between the lines that a note describes, so a value can occasionally be off by several times what they show, above all where many bands cross near an edge, as in a supercell."}, "notes": ["Each mass is that of one parabolic band with as many holes and the same conductivity or Seebeck coefficient.", "While one sign of carrier conducts, the coefficient depends on how the relaxation time changes with energy, and not on its length. The second set of values has scattering in proportion to the density of states, which in doped crystals missed measurements by more, nearly always falling short, and sometimes had the wrong sign.", "Doping only moves the Fermi level in the static crystal's bands, which is crude at 10²¹ per cm³. Phonon drag and polarons are left out, and whether the crystal can be so doped or so heated isn't calculated.", "The remaining notes are on the crystal's structure and ground state.", "In our tests on thirteen oxides of pentavalent V, the gap in r²SCAN was from 13% narrower than the measured one to 30% wider, and more often wider."], "caution": "Some of these results are doubtful; see the notes after them.", "structure": {"cell": {"a": 9.527, "b": 5.549, "c": 9.514, "beta": 109.22}, "sites": [["Sr", "2a", 0, 0, 0], ["Ta", "2a", 0.0859, 0, 0.3893], ["Ta", "2a", 0.8267, 0, 0.6119], ["V", "2a", 0.3656, 0, 0.1852], ["V", "2a", 0.5732, 0, 0.8155], ["O", "2a", 0.2314, 0, 0.2703], ["O", "2a", 0.2725, 0, 1.0067], ["O", "2a", 0.5995, 0, -0.0059], ["O", "2a", 0.746, 0, 0.7883], ["O", "2a", 0.9286, 0, 0.4703], ["O", "4b", 0.1931, 0.2504, 0.5156], ["O", "4b", 0.4743, 0.2596, 0.2268], ["O", "4b", 0.4739, 0.2594, 0.7453]], "relaxed_in": "r²SCAN", "starting_structure": "a calculated one from the Open Quantum Materials Database"}, "values": {"net_doping_per_cm3": [1e+18, 1e+19, 1e+20, 1e+21], "seebeck_coefficient_microvolt_per_K": {"300 K": [657, 459, 264, 105], "600 K": [757, 559, 362, 180], "900 K": [813, 614, 417, 226]}, "seebeck_coefficient_with_scattering_by_density_of_states_microvolt_per_K": {"300 K": [613, 415, 216, 44], "600 K": [693, 494, 297, 115], "900 K": [753, 555, 357, 171]}, "seebeck_coefficient_by_axis_microvolt_per_K": {"best conducting": {"300 K": [670, 472, 277, 110], "600 K": [754, 556, 358, 168], "900 K": [799, 601, 403, 209]}, "second": {"300 K": [626, 428, 231, 80], "600 K": [757, 559, 364, 203], "900 K": [838, 640, 443, 258]}, "third": {"300 K": [null, null, null, 190], "600 K": [843, 644, 445, 239], "900 K": [870, 671, 472, 271]}}, "conductivity_over_relaxation_time_1e18_per_ohm_m_s": {"300 K": [0.0096, 0.096, 0.95, 8.0], "600 K": [0.0075, 0.075, 0.74, 6.6], "900 K": [0.0061, 0.061, 0.6, 5.6]}, "conductivity_over_relaxation_time_by_axis_1e18_per_ohm_m_s": {"best conducting": {"300 K": [0.019, 0.19, 1.9, 18], "600 K": [0.016, 0.16, 1.6, 14], "900 K": [0.012, 0.12, 1.2, 11]}, "second": {"300 K": [0.0092, 0.092, 0.87, 5.1], "600 K": [0.006, 0.06, 0.58, 5.0], "900 K": [0.0052, 0.052, 0.52, 4.9]}, "third": {"300 K": [null, null, null, 0.58], "600 K": [0.00057, 0.0057, 0.059, 0.68], "900 K": [0.00065, 0.0065, 0.065, 0.67]}}, "fermi_level_below_the_valence_band_top_eV": {"300 K": [-0.14, -0.08, -0.02, 0.08], "600 K": [-0.34, -0.22, -0.1, 0.04], "900 K": [-0.56, -0.38, -0.2, -0.01]}, "conductivity_mass_in_electron_masses": {"300 K": [2.9, 2.9, 3.0, 3.5], "600 K": [3.8, 3.8, 3.8, 4.3], "900 K": [4.6, 4.6, 4.7, 5.0]}, "seebeck_mass_in_electron_masses": {"300 K": [3.5, 3.5, 3.5, 3.8], "600 K": [3.9, 3.9, 3.9, 4.0], "900 K": [3.9, 3.9, 4.0, 4.0]}, "highest_power_factor_over_relaxation_time_1e10_W_per_m_K2_s": {"300 K": 9.2, "600 K": 21, "900 K": 29}, "doping_at_that_power_factor_per_cm3": {"300 K": 6e+20, "600 K": 1e+21, "900 K": 1e+21}, "seebeck_coefficient_at_that_power_factor_microvolt_per_K": {"300 K": 130, "600 K": 180, "900 K": 226}, "gap_of_these_bands_eV": 4.15}, "ground_state": {"method": "r²SCAN", "program": "dft", "energy_above_hull_meV_per_atom": 0, "magnetic_order": "none"}, "notes_on_the_results": {"notes": ["The bands are r²SCAN's, corrected by a fit to HSE06's own levels at 38 k-points. Near the edges the fit misses a point that is left out of it by about 2 meV, on average.", "The bands have a gap of 4.15 eV, against a gap of 3.10 eV in r²SCAN with spin–orbit coupling.", "Within 0.3 eV of their top, the valence bands have maxima at Γ (one valley), at the zone-boundary point k = (0.5, 0.5, −0.5) (2 valleys, 0.14 eV lower), at the zone-boundary point k = (0, 0, 0.5) (one valley, 0.17 eV lower), at Γ (one valley, 0.22 eV lower) and further off at other points. Here k is in the reciprocal axes of the conventional cell. Valleys with a barrier of under 15 meV between them count as one. Where two bands cross, the interpolation can make the crossing look like a valley.", "The sums count the calculated bands' states within 1.2 eV of the band edges, with BoltzTraP2's limit on the Fermi function's argument (fd._FD_XMAX) set to 60. For the second set, our script finds the mean squared velocity at each energy in bins of 0.005 meV, on up to eight randomly shifted k-meshes.", "BoltzTraP2 interpolated the bands from 366 k-points that symmetry leaves distinct, and misses further points near the edges by about 1 meV. The crystal's lattice planes lie up to 9.0 Å apart, so each k-point near a band edge was put on a line of 12 across the zone, at right angles to those planes. As a check, the sums were repeated with lines of half as many, and with a Fourier series that is smoother from one line to the next, each time with other random shifts. That changes the given tables of Seebeck coefficients and conductivities by 1% or less, with a coefficient's size taken as at least 86 μV/K and at most 500. The values along an axis are null wherever it conducts under 2% as well as the best, since the fit's errors of a few meV can exceed the bands' own dispersion along it.", "The values without an axis are for grains of all orientations side by side. In so low a symmetry the axes are the conductivity's principal ones, which are found anew at each doping and temperature. It can conduct under 5% as well along the third as it does at best, so the coefficient there is of little use.", "The highest power factor is sought among the dopings of 10¹⁷ to 10²¹ per cm³ that give the coefficient the carriers' own sign, and leave the Fermi level within 0.5 eV of the gap. At 600 and 900 K it is still rising at one of those limits."]}, "run_times": {"this_property": ["r²SCAN+SOC single point with band energies, 7 runs (16 atoms, 32 k-points): from 16 s (bands at 8 k-points) to 93 s (bands at 84 k-points) on 16 vCPUs, summing to 6.6 min.", "Gaussian-process model of a hybrid's correction to the bands, 3 runs: 2 s each on 4 vCPUs (AMD EPYC), summing to 6 s.", "HSE06+SOC single point with band energies, 2 runs (16 atoms, 18 k-points, light settings): 3.8 min (bands at 12 k-points) and 5.5 min (bands at 18 k-points) on 16 vCPUs (AMD EPYC).", "BoltzTraP2, band interpolation and Boltzmann transport, 3 runs (16 atoms, 28 bands): from 31 s (186 irreducible k-points) to 41 s (366 irreducible k-points) on 4 vCPUs (AMD EPYC), summing to 1.8 min.", "BoltzTraP2, band interpolation and search for valleys (16 atoms, 28 bands, 121 irreducible k-points): 3 s on 4 vCPUs (AMD EPYC).", "Together these used 4.3 vCPU-hours."]}}